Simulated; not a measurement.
{"formula": "C4H12AlLi", "space_group": "P2_1/c", "property": "effective masses", "method": {"name": "r²SCAN+rVV10 without spin–orbit coupling or phonons, as the bare bands' conductivity masses, averaged over each edge's carriers at 300 K", "program": "The DFT code and BoltzTraP2 26.3.1", "known_error": "We have no test on bands as narrow as its holes', whose masses depend strongly on the functional, and whose real carriers often hop as small polarons, while in our tests the electrons' masses of 12 semiconductors were 8% off HSE06's."}, "notes": ["The layers lie in the ab plane.", "A carrier's mass is the harmonic mean over directions.", "The distance to the next band is the least at one k-point, among the states within 0.1 eV of the edge.", "A density-of-states mass gives the effective density of states at 300 K, and can lie under the conductivity mass where a band isn't parabolic.", "The remaining notes are on the crystal's structure and ground state.", "The gap in r²SCAN+rVV10 is typically 20 to 30% too narrow, by our tests."], "structure": {"cell": {"a": 6.199, "b": 11.378, "c": 10.474, "beta": 117.81}, "sites": [["Li", "4e", 0.1671, 0.0651, 0.2731], ["Al", "4e", 0.2045, 0.6929, 0.254], ["C", "4e", 0.0949, 0.1558, 0.4363], ["C", "4e", 0.201, 0.6027, 0.4203], ["C", "4e", 0.1968, 0.6337, 0.7848], ["C", "4e", 0.5048, 0.6429, 0.241], ["H", "4e", 0.0306, 0.6096, 0.791], ["H", "4e", 0.0481, 0.6082, 0.4457], ["H", "4e", 0.0422, 0.1931, 0.5142], ["H", "4e", 0.1425, 0.0642, 0.4724], ["H", "4e", 0.1974, 0.5927, 0.6903], ["H", "4e", 0.2498, 0.5096, 0.4248], ["H", "4e", 0.2648, 0.2014, 0.4583], ["H", "4e", 0.3528, 0.6434, 0.5144], ["H", "4e", 0.3578, 0.6052, 0.883], ["H", "4e", 0.3882, 0.0858, 0.1664], ["H", "4e", 0.4478, 0.5935, 0.1403], ["H", "4e", 0.6149, 0.7189, 0.243]], "relaxed_in": "r²SCAN+rVV10", "starting_structure": "a calculated one from the Materials Project"}, "values": {"electron_mass_mₑ": 0.57, "electron_masses_by_direction_mₑ": {"at 14° from [101]": 0.56, "along b": 0.57, "at 18° from [10−1]": 0.59}, "electron_mass_within_layers_mₑ": 0.58, "electron_density_of_states_mass_mₑ": 0.56, "effective_density_of_conduction_states_at_300_K_per_cm3": 1.1e+19, "conduction_bottom_at": "Γ", "distance_to_the_next_conduction_band_eV": 0.9, "hole_mass_mₑ": 22, "hole_masses_by_direction_mₑ": {"at 7° from a": 19, "along b": 23, "at 7° from the normal to the ab plane": 26}, "hole_mass_within_layers_mₑ": 21, "hole_density_of_states_mass_mₑ": 15, "effective_density_of_valence_states_at_300_K_per_cm3": 1.5e+21, "valence_top_at": "Γ", "distance_to_the_next_valence_band_eV": 0.0}, "ground_state": {"method": "r²SCAN+rVV10", "program": "dft", "energy_above_hull_meV_per_atom": 45, "magnetic_order": "none"}, "run_times": {"this_property": ["r²SCAN+rVV10 single point with band energies, 5 runs (72 atoms, 20 k-points): from 14 s (bands at 30 k-points) to 66 s (bands at 320 k-points) on 16 vCPUs (Intel Xeon), summing to 3.2 min.", "BoltzTraP2, band interpolation and Boltzmann transport (72 atoms, 14 bands, 306 irreducible k-points): 6 s on 4 vCPUs (AMD EPYC).", "Together these used 52 vCPU-minutes."]}}